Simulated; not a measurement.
{"material": "amorphous Sn₀.₆Al₀.₄O₁.₈ on 4H-SiC", "family": "amorphous insulators on GaN and silicon carbide", "design": {"channel": "4H-SiC", "host": "Sn", "guest": "Al", "share": 0.4, "nitrogen": 0}, "what": "one cell of amorphous Sn₀.₆Al₀.₄O₁.₈", "formula": "Al16Sn24O72", "method": "Quenched from the melt with the learned potential PET-MAD, which also gave the vibrations, and relaxed with its cell in r²SCAN (our DFT code). The gap with vibrations is from one snapshot, so its difference from the gap at rest is noisy. A gap is at Γ. It passes over one filled level for every 20 anions, and up to as many empty ones that are spread over fewer than ten atoms. The optical permittivity is from r²SCAN in VASP.", "check_against_measurements": {"summary": "Barriers for holes were compared with 18 photoemission values from three groups, mostly of simple oxides on GaN. A change of insulator within one group's values was 0.63 eV off, against 1.03 eV for predicting no change, but among the metal oxides alone it was hardly better than predicting no change. Barriers for electrons failed the same check (1.6 eV off, no better than no change), and oxynitrides, the interface's own dipole and the other properties are unchecked.", "properties": {"barrier for holes": {"bar": "missed, with an error in a change of 0.63 eV, where 0.5 was allowed and predicting no change gives 1.03", "least_change_taken_as_resolved": "0.65 eV"}}, "failed": {"barrier for electrons": "an error in a change of 1.63 eV, against a bar of 0.50 and 1.60 for predicting no change"}}, "known_limit": "Against 12 measured cases on GaN and SiC, ten of this method's conduction edges were within about 0.8 eV, as often high as low. MgO's was about 3 eV too low, and that of an oxide of Al and Ti 1.5 eV too high. So a change in the barrier for electrons between insulators was no better than predicting none.", "caveats": ["By our own rule, a cell is partly crystallised if its cations' strongest Bragg peak is over half a perfect crystal's. Glassy ones have 0.15 to 0.4 of it, and some lie between.", "The hybrid's gaps of these glasses can miss those of real films by about 2 eV either way. Silica's is 9.9 eV against a measured 8.9 (Afanas'ev and Stesmans, 2000), and MgO's barriers on GaN are 2.3 eV for holes and 0.1 for electrons, against a measured 1.2 and 2.8 (Supardan and colleagues, 2019)."], "quench_ps": 14.4, "partly_crystallised": false, "density_g_cm3": 5.11, "optical_permittivity_zz": 3.55, "gap_ev": {"r2scan": 2.069, "hse06": 3.128, "dielectric_dependent_pbe0": 4.175, "dielectric_dependent_pbe0_with_vibrations": 3.669}, "cations": {"Al": {"anions_around": 4.5, "median_bond_angstrom": 1.819}, "Sn": {"anions_around": 5.833, "median_bond_angstrom": 2.069}}, "largest_force_left_ev_angstrom": 0.045, "structure_from_learned_potential": {"lattice_angstrom": [[11.347, 0.0, 0.0], [0.0, 11.347, 0.0], [0.0, 0.0, 11.347]], "sites_fractional": [["O", 0.6602, 0.9569, 0.5216], ["O", 0.3946, 0.9952, 0.4422], ["O", 0.7123, 0.702, 0.636], ["O", 0.3751, 0.7855, 0.3497], ["Sn", 0.4112, 0.6647, 0.4788], ["Sn", 0.1252, 0.1755, 0.4179], ["Al", 0.2213, 0.9528, 0.6019], ["Sn", 0.995, 0.7893, 0.7167], ["O", 0.7253, 0.3793, 0.0177], ["O", 0.3964, 0.3433, 0.3334], ["O", 0.0858, 0.2153, 0.7802], ["Sn", 0.0175, 0.0504, 0.8177], ["O", 0.2412, 0.1614, 0.0841], ["O", 0.9433, 0.3066, 0.52], ["O", 0.5219, 0.6087, 0.3385], ["Sn", 0.7576, 0.5541, 0.7391], ["Al", 0.5258, 0.9205, 0.4336], ["O", 0.1501, 0.0213, 0.9352], ["O", 0.8184, 0.9482, 0.2011], ["Al", 0.6308, 0.834, 0.628], ["O", 0.623, 0.2131, 0.8273], ["Al", 0.0195, 0.4504, 0.2554], ["O", 0.6117, 0.4346, 0.6804], ["Sn", 0.2987, 0.3988, 0.4804], ["O", 0.5163, 0.7953, 0.9819], ["O", 0.5839, 0.8852, 0.2939], ["Sn", 0.4699, 0.506, 0.7632], ["O", 0.8118, 0.2127, 0.1449], ["O", 0.272, 0.8061, 0.5843], ["O", 0.1422, 0.7756, 0.3356], ["O", 0.0234, 0.5299, 0.4038], ["O", 0.8807, 0.1719, 0.8571], ["O", 0.5913, 0.912, 0.7473], ["Al", 0.0611, 0.5368, 0.8017], ["O", 0.8285, 0.1199, 0.3918], ["O", 0.5264, 0.7926, 0.5224], ["O", 0.3349, 0.208, 0.8519], ["O", 0.7267, 0.0335, 0.9894], ["O", 0.6394, 0.4143, 0.2143], ["Sn", 0.8722, 0.903, 0.03], ["Sn", 0.2312, 0.3041, 0.7489], ["Sn", 0.7388, 0.2081, 0.9776], ["O", 0.3523, 0.7726, 0.1318], ["Sn", 0.2954, 0.7283, 0.7399], ["O", 0.1899, 0.441, 0.8565], ["O", 0.865, 0.8702, 0.6058], ["O", 0.3416, 0.4109, 0.1025], ["O", 0.1635, 0.3467, 0.3567], ["Sn", 0.8428, 0.7045, 0.5143], ["O", 0.6727, 0.7325, 0.1613], ["Sn", 0.1832, 0.4885, 0.0354], ["Al", 0.8173, 0.2778, 0.4217], ["Sn", 0.5329, 0.4087, 0.065], ["O", 0.9729, 0.0428, 0.076], ["O", 0.5164, 0.5853, 0.0733], ["O", 0.7988, 0.5944, 0.9537], ["O", 0.1497, 0.0012, 0.4714], ["Sn", 0.557, 0.4272, 0.3675], ["Al", 0.7298, 0.8378, 0.262], ["O", 0.1316, 0.6743, 0.7619], ["Sn", 0.1495, 0.7466, 0.1582], ["Sn", 0.9303, 0.2664, 0.7006], ["O", 0.4577, 0.4829, 0.5009], ["Al", 0.9213, 0.6014, 0.0438], ["O", 0.372, 0.6215, 0.8652], ["O", 0.2075, 0.2624, 0.5624], ["O", 0.9566, 0.0929, 0.6438], ["Sn", 0.2652, 0.2813, 0.2061], ["O", 0.8969, 0.5021, 0.1588], ["O", 0.9698, 0.7535, 0.0841], ["O", 0.3025, 0.0458, 0.6891], ["Sn", 0.8119, 0.0398, 0.5522], ["Al", 0.1292, 0.0585, 0.0961], ["O", 0.8089, 0.3805, 0.7617], ["O", 0.0334, 0.1259, 0.2747], ["Al", 0.7954, 0.3769, 0.1697], ["O", 0.1811, 0.9287, 0.1742], ["O", 0.8096, 0.7611, 0.3628], ["O", 0.1206, 0.5738, 0.1956], ["Sn", 0.4979, 0.7343, 0.2172], ["Al", 0.1165, 0.6558, 0.4312], ["Sn", 0.2638, 0.9407, 0.3379], ["Al", 0.888, 0.0957, 0.2239], ["Al", 0.9708, 0.462, 0.5345], ["Al", 0.6781, 0.2983, 0.7099], ["O", 0.0255, 0.5342, 0.954], ["O", 0.0199, 0.7086, 0.5469], ["O", 0.3442, 0.4074, 0.6683], ["O", 0.1077, 0.9244, 0.7102], ["Al", 0.4829, 0.2198, 0.906], ["O", 0.4776, 0.3865, 0.8936], ["O", 0.8339, 0.5314, 0.5585], ["Sn", 0.6507, 0.6716, 0.9903], ["O", 0.7583, 0.2004, 0.6193], ["O", 0.3179, 0.8459, 0.8706], ["O", 0.4689, 0.0522, 0.9265], ["O", 0.8864, 0.3537, 0.3048], ["Al", 0.3648, 0.7318, 0.9803], ["O", 0.1083, 0.3624, 0.1413], ["O", 0.7396, 0.8209, 0.9458], ["O", 0.0388, 0.4371, 0.6767], ["O", 0.9198, 0.632, 0.7591], ["Sn", 0.3093, 0.026, 0.8586], ["O", 0.9395, 0.8974, 0.8592], ["O", 0.2636, 0.1328, 0.316], ["Sn", 0.6016, 0.9356, 0.9133], ["O", 0.676, 0.332, 0.4444], ["O", 0.422, 0.6411, 0.6548], ["O", 0.2144, 0.6687, 0.0092], ["O", 0.5433, 0.2331, 0.0508], ["O", 0.2484, 0.5772, 0.47], ["O", 0.6111, 0.6053, 0.8274]]}, "structure_after_r2scan": {"lattice_angstrom": [[11.479, 0.234, -0.079], [0.234, 11.065, -0.297], [-0.079, -0.297, 11.355]], "sites_fractional": [["O", 0.6653, 0.9607, 0.5241], ["O", 0.4049, 0.0048, 0.431], ["O", 0.7161, 0.7037, 0.6347], ["O", 0.356, 0.7718, 0.3484], ["Sn", 0.4047, 0.672, 0.4857], ["Sn", 0.1187, 0.1816, 0.4109], ["Al", 0.2128, 0.9719, 0.6159], ["Sn", 0.9953, 0.7888, 0.717], ["O", 0.7205, 0.385, 0.0212], ["O", 0.399, 0.3315, 0.3336], ["O", 0.0816, 0.2248, 0.7856], ["Sn", 0.011, 0.0565, 0.8201], ["O", 0.2599, 0.1241, 0.0861], ["O", 0.9565, 0.2945, 0.5082], ["O", 0.5212, 0.6072, 0.3448], ["Sn", 0.7616, 0.5609, 0.7431], ["Al", 0.5359, 0.9293, 0.4372], ["O", 0.1286, 0.0344, 0.9463], ["O", 0.8098, 0.9428, 0.1957], ["Al", 0.6313, 0.8378, 0.625], ["O", 0.6264, 0.2114, 0.8183], ["Al", 0.0249, 0.4392, 0.2481], ["O", 0.6084, 0.4322, 0.674], ["Sn", 0.3009, 0.3962, 0.4822], ["O", 0.5173, 0.7957, 0.9666], ["O", 0.5901, 0.8762, 0.3012], ["Sn", 0.4681, 0.5072, 0.7611], ["O", 0.8064, 0.2104, 0.1435], ["O", 0.2834, 0.8268, 0.5997], ["O", 0.1202, 0.7691, 0.3416], ["O", 0.0208, 0.5242, 0.3982], ["O", 0.8768, 0.1784, 0.856], ["O", 0.5896, 0.9241, 0.742], ["Al", 0.0694, 0.5373, 0.7983], ["O", 0.838, 0.1115, 0.386], ["O", 0.5251, 0.7983, 0.5202], ["O", 0.3327, 0.2301, 0.8813], ["O", 0.7265, 0.0315, 0.9805], ["O", 0.6371, 0.418, 0.2176], ["Sn", 0.8637, 0.8985, 0.0221], ["Sn", 0.2388, 0.2822, 0.7417], ["Sn", 0.7378, 0.2088, 0.9732], ["O", 0.3835, 0.822, 0.1377], ["Sn", 0.2938, 0.7437, 0.7519], ["O", 0.1981, 0.4401, 0.8476], ["O", 0.867, 0.8694, 0.6043], ["O", 0.3478, 0.404, 0.1048], ["O", 0.1647, 0.3478, 0.3462], ["Sn", 0.8437, 0.6977, 0.5122], ["O", 0.6774, 0.7194, 0.1595], ["Sn", 0.1914, 0.4819, 0.0305], ["Al", 0.8205, 0.275, 0.417], ["Sn", 0.5341, 0.4121, 0.0668], ["O", 0.9634, 0.0321, 0.0812], ["O", 0.5091, 0.5936, 0.0742], ["O", 0.7976, 0.5839, 0.942], ["O", 0.16, 0.0104, 0.4729], ["Sn", 0.5542, 0.4222, 0.3694], ["Al", 0.7341, 0.8302, 0.2592], ["O", 0.1357, 0.6777, 0.7649], ["Sn", 0.122, 0.7405, 0.1683], ["Sn", 0.9359, 0.2726, 0.6952], ["O", 0.4536, 0.4838, 0.5012], ["Al", 0.9175, 0.5874, 0.0366], ["O", 0.368, 0.6313, 0.8704], ["O", 0.2052, 0.2645, 0.5532], ["O", 0.9609, 0.0919, 0.6413], ["Sn", 0.2751, 0.2718, 0.2007], ["O", 0.9004, 0.4891, 0.15], ["O", 0.9586, 0.7445, 0.0828], ["O", 0.2701, 0.0797, 0.7202], ["Sn", 0.8193, 0.0371, 0.5463], ["Al", 0.1163, 0.056, 0.1128], ["O", 0.8088, 0.3842, 0.7596], ["O", 0.0338, 0.1267, 0.2606], ["Al", 0.7925, 0.3765, 0.1725], ["O", 0.168, 0.919, 0.1822], ["O", 0.8181, 0.7602, 0.3627], ["O", 0.115, 0.5606, 0.1907], ["Sn", 0.5014, 0.7303, 0.224], ["Al", 0.1111, 0.6491, 0.4316], ["Sn", 0.2742, 0.9413, 0.3335], ["Al", 0.8837, 0.0895, 0.2194], ["Al", 0.9755, 0.457, 0.5266], ["Al", 0.6808, 0.2984, 0.7077], ["O", 0.0344, 0.5356, 0.9508], ["O", 0.0184, 0.6974, 0.552], ["O", 0.3519, 0.3893, 0.6669], ["O", 0.1043, 0.9251, 0.7141], ["Al", 0.4888, 0.2232, 0.8983], ["O", 0.4861, 0.3937, 0.8929], ["O", 0.8356, 0.5228, 0.5521], ["Sn", 0.6477, 0.6679, 0.9879], ["O", 0.7669, 0.2055, 0.6093], ["O", 0.306, 0.8638, 0.8913], ["O", 0.4694, 0.0585, 0.9169], ["O", 0.8858, 0.3529, 0.3046], ["Al", 0.3667, 0.7482, 0.9943], ["O", 0.121, 0.3436, 0.125], ["O", 0.7368, 0.8113, 0.938], ["O", 0.0368, 0.4361, 0.6709], ["O", 0.9231, 0.6342, 0.7609], ["Sn", 0.2959, 0.0524, 0.9061], ["O", 0.9351, 0.8998, 0.8567], ["O", 0.2567, 0.1286, 0.3083], ["Sn", 0.5985, 0.934, 0.9086], ["O", 0.6768, 0.3225, 0.4351], ["O", 0.4167, 0.6464, 0.6592], ["O", 0.2334, 0.6699, 0.0432], ["O", 0.5521, 0.2326, 0.0436], ["O", 0.2451, 0.5772, 0.4755], ["O", 0.6087, 0.6099, 0.8215]]}, "run_times": ["r²SCAN and HSE06 on the channel's crystal in our DFT code (8 atoms): 8 s on 16 vCPUs (Intel Xeon).", "melt, quench and vibrations of the glass with PET-MAD, 6 runs (112 atoms): 1,920 to 2,768 s each on 4 vCPUs (AMD EPYC).", "r²SCAN relaxation of the glass in our DFT code, 6 runs (112 atoms): 139 to 294 s each on 16 vCPUs (AMD EPYC, Intel Xeon).", "levels of the glass in our DFT code, once with HSE06 and twice with dielectric-dependent PBE0, 6 runs (112 atoms): 239 to 422 s each on 16 vCPUs (AMD EPYC, Intel Xeon).", "melt and quench of the insulator on the channel with PET-MAD, 10 runs (292 atoms): 765 to 1,965 s each on 16 vCPUs (AMD EPYC, Intel Xeon).", "r²SCAN relaxation of the stack in our DFT code, 10 runs (388 atoms): 215 to 1,196 s each on 16 vCPUs (AMD EPYC, Intel Xeon)."]}